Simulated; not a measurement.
{"material": "amorphous SiO₂/largely crystalline HfO₂ with an oxide layer of 50% Gd and 50% Nb", "family": "dipole layers between amorphous silica and largely crystalline hafnia", "design": {"dopant": "Nb", "codopant": "Gd", "share": 50}, "added_cations_1e14_per_cm2": {"Gd": 3.63, "Nb": 3.63}, "method": "Learned potentials made this structure. NEP89 quenched the two films, and PET-MAD relaxed them, and then, with every mass set to 25 u, melted the middle of the stack at 5000 K, held it at 3200 K for 4.5 ps, cooled it to 1400 K in 9 ps and then to 100 K, and relaxed it. r²SCAN in VASP at 420 eV (PAW, Γ point, dipole correction) then relaxed it for up to 12 steps, towards 0.12 eV/Å. Atoms tagged 0 stayed where the potentials put them, and those tagged 2 moved as one body. A threshold shift is the vacuum step of a blank, which is the same stack with a layer of HfO₂, less this stack's. The learned potential is poor for open 4f shells, so it melted Y in place of Gd, and only the DFT relaxation tells the two apart. There Gd is trivalent, with its 4f electrons held in the core, so their levels are left out of the gap. Our DFT code has no PAW file of Eu, Gd or Yb with 4f in the core, so VASP calculated these cells. The undoped ones are our DFT code's.", "check_against_measurements": "This method missed its check: for six elements, differences between mean shifts were 0.32 V off, where 0.25 was allowed and predicting no change gives 0.44. That supports a large change's direction, and not its size. The other quantities are unchecked. Measured with Gd alone, in other stacks: about −0.35 V from a cap of unknown dose, though +0.11 V without the gate's silicon overlayer (Caraveo-Frescas et al., Applied Physics Letters, 2012). No measured shift was compared for Nb.", "limits": "There is no silicon channel, gate metal or fixed charge, and the layer was put at the interface by hand. The potentials have no explicit long-range electrostatics. PET-MAD's energies favour large dipoles more than r²SCAN's do, so it probably exaggerates differences between layers. The slab's free faces can set its gap. The melt's height is fixed by an assumed volume for each oxide, which the added thickness mostly repeats.", "note": "This is one small glass. Its step scatters from glass to glass by 0.6 to 1.2 V, depending on the layer, so only the mean of many is a prediction. A state's shares are of its weight inside VASP's PAW spheres, and another division would give other shares.", "zero_of_the_shifts": "The blank only adds HfO₂ to HfO₂, which should shift nothing, yet its vacuum step lies 0.26 ± 0.05 V from that of the stack with no layer, for an unknown cause. So the zero of these shifts is unsure by about that much, and those from the blank were mostly more negative than the measured ones. This layer's mean shift is negative from the blank and positive from the stack with no layer, so the calculation doesn't show which way it moves a threshold.", "threshold_shift_of_all_cells_V": {"mean": -0.213, "standard_error": 0.074, "cells": 127, "mean_from_the_stack_with_no_layer": 0.05}, "r2SCAN": {"vacuum_step_hafnia_less_silica_eV": -1.83, "slab_gap_eV": 3.225, "highest_filled_state_shares": {"O": 0.97, "Si": 0.02, "Hf": 0.0, "Nb": 0.0, "Gd": 0.02}, "lowest_empty_state_shares": {"O": 0.15, "Si": 0.0, "Hf": 0.03, "Nb": 0.81, "Gd": 0.01}, "threshold_shift_V": 0.305, "largest_force_left_eV_per_angstrom": 0.258, "dopants": {"Gd": {"effective_coordination_number": 4.95, "oxygen_bond_angstrom": 2.278, "share_of_its_oxygens_on_Si": 0.6, "share_of_its_oxygens_on_Hf": 0.3}, "Nb": {"effective_coordination_number": 4.85, "oxygen_bond_angstrom": 1.952, "share_of_its_oxygens_on_Si": 0.15, "share_of_its_oxygens_on_Hf": 0.7}}, "Si_O_Si_bridges": 43, "oxygens_on_one_Si": 11, "O_O_bonds": 0}, "structure_from_the_learned_potentials": {"cell_angstrom": [10.5, 10.5, 30.0], "elements": "O Si Si O O O Si O O O O Si O Si Si O Si Si O O O Si Si O O O O O O O O O Si O O O Si Si O O O Si O O O O Si O Si O Si O O O O Si O O Si Si O O Si Si O O Si O Si O O O Hf O O Hf O O Hf O O O Hf Hf Hf O O Hf O O Hf O O Hf O O O Hf O O O O O O Hf Hf O O O O O O O O O O O Hf Hf O O O O O O Hf Hf O O Hf O O Hf Hf Hf O O O O Hf O Hf Hf Hf O Nb O Gd Nb O Gd O O O O O Nb Gd O O O O O O Gd Nb O O", "tags": "110111100111101011111011101101111001010000000011000001100111110010010000122122112221122122111222111111122111211212221221112122122211222221111221111111111111111111111111", "positions_angstrom": [[1.308, 2.392, 9.838], [1.71, 8.151, 9.69], [0.545, 3.571, 9.044], [2.473, 4.3, 14.902], [0.089, 4.637, 10.161], [8.125, 2.748, 12.032], [4.208, 2.013, 11.752], [4.433, 6.752, 5.457], [5.133, 9.379, 5.953], [8.553, 9.121, 10.577], [4.85, 5.486, 9.687], [10.102, 6.074, 10.734], [7.591, 0.175, 12.379], [8.955, 9.348, 7.093], [5.685, 8.142, 13.596], [5.259, 4.156, 5.513], [10.248, 8.929, 14.425], [8.204, 9.17, 12.186], [2.158, 8.068, 19.39], [4.427, 1.791, 10.126], [9.75, 5.87, 12.259], [8.358, 6.497, 8.347], [4.119, 9.472, 11.39], [6.869, 4.94, 12.848], [4.507, 2.786, 14.626], [4.256, 7.725, 7.894], [8.77, 6.468, 9.879], [0.528, 7.386, 10.518], [6.817, 6.023, 8.27], [5.551, 2.808, 12.148], [8.62, 1.959, 15.888], [7.205, 8.064, 12.839], [5.582, 0.714, 9.624], [9.848, 2.943, 8.069], [9.446, 10.3, 8.307], [5.514, 1.645, 19.059], [4.066, 5.213, 5.891], [2.95, 2.845, 14.296], [5.896, 3.523, 7.923], [5.955, 1.586, 5.997], [10.474, 4.151, 5.78], [6.244, 3.152, 6.377], [1.408, 8.662, 8.13], [2.59, 8.597, 5.889], [10.284, 9.016, 6.168], [8.441, 7.936, 7.667], [6.867, 3.764, 11.794], [9.522, 0.997, 10.762], [6.064, 0.06, 6.611], [7.864, 3.404, 6.19], [1.165, 8.214, 6.597], [2.559, 4.74, 5.443], [1.379, 4.453, 7.946], [7.045, 1.306, 10.007], [2.924, 2.747, 12.492], [1.242, 4.994, 6.394], [0.971, 6.608, 6.426], [2.54, 6.711, 9.447], [8.008, 1.322, 11.314], [9.69, 10.069, 9.878], [5.413, 9.874, 10.519], [6.95, 4.141, 10.235], [9.262, 3.897, 6.855], [3.867, 6.323, 8.684], [2.917, 8.974, 10.487], [5.434, 0.229, 8.111], [4.122, 8.143, 6.296], [0.726, 9.823, 10.259], [6.134, 4.733, 8.984], [9.126, 5.378, 7.497], [7.634, 10.082, 6.454], [3.843, 5.244, 7.49], [3.518, 2.289, 19.16], [5.52, 7.721, 22.74], [5.519, 10.444, 22.547], [0.392, 2.074, 18.972], [9.019, 7.72, 22.739], [7.271, 5.234, 24.502], [5.352, 9.356, 16.526], [9.379, 3.317, 19.956], [9.022, 10.444, 22.547], [0.269, 2.794, 24.552], [9.02, 3.942, 24.128], [8.927, 5.184, 20.417], [7.425, 2.488, 19.385], [3.769, 5.235, 24.502], [9.018, 2.47, 22.739], [1.397, 4.34, 16.637], [3.769, 8.043, 24.554], [7.269, 2.793, 24.557], [9.016, 10.177, 20.39], [0.223, 0.974, 20.838], [8.884, 6.408, 18.75], [9.021, 9.191, 24.13], [0.27, 8.043, 24.553], [0.27, 10.485, 24.504], [1.644, 5.644, 18.195], [2.082, 5.196, 20.206], [1.731, 3.263, 20.035], [7.306, 6.45, 20.906], [4.1, 4.144, 19.668], [8.963, 9.147, 18.229], [0.076, 8.941, 20.327], [0.268, 5.235, 24.502], [2.02, 3.941, 24.128], [7.365, 7.762, 18.74], [3.711, 6.396, 20.836], [9.175, 9.791, 15.348], [7.269, 10.484, 24.504], [3.828, 1.248, 20.938], [5.564, 6.654, 19.002], [9.021, 5.194, 22.544], [7.273, 9.144, 20.317], [2.02, 10.443, 22.547], [5.52, 5.195, 22.546], [5.52, 2.47, 22.741], [7.308, 1.102, 20.946], [5.52, 3.941, 24.129], [7.269, 6.606, 23.028], [0.298, 6.008, 20.768], [7.014, 3.972, 20.592], [10.293, 3.516, 17.624], [2.02, 2.469, 22.739], [3.563, 0.039, 16.475], [3.77, 2.794, 24.555], [3.769, 1.354, 23.03], [5.53, 5.301, 20.486], [7.27, 8.042, 24.556], [2.019, 5.194, 22.545], [2.02, 9.19, 24.129], [10.132, 4.712, 15.495], [3.896, 9.209, 20.649], [0.269, 6.605, 23.027], [5.52, 9.191, 24.13], [0.268, 1.355, 23.029], [2.019, 7.721, 22.737], [3.77, 10.485, 24.505], [1.232, 8.988, 16.884], [2.091, 0.697, 19.045], [1.899, 9.887, 20.523], [0.272, 0.915, 17.121], [7.269, 1.355, 23.03], [3.769, 6.606, 23.028], [5.524, 0.006, 20.418], [8.905, 1.102, 18.824], [4.038, 7.922, 19.059], [1.916, 1.698, 14.724], [1.293, 1.12, 11.446], [1.757, 0.068, 16.102], [3.644, 0.442, 12.081], [8.83, 6.006, 14.073], [9.643, 9.06, 12.906], [5.661, 9.404, 14.58], [10.135, 7.452, 14.978], [3.924, 7.944, 17.246], [5.382, 6.79, 14.358], [8.735, 0.178, 16.89], [0.296, 7.672, 18.328], [1.142, 9.754, 14.382], [2.376, 2.848, 17.533], [7.491, 4.75, 15.406], [7.478, 3.739, 17.854], [4.55, 8.373, 12.45], [6.915, 0.214, 16.941], [5.51, 4.707, 14.554], [8.7, 3.693, 16.419], [6.773, 7.965, 16.916], [5.351, 9.366, 18.706]]}, "structure_after_r2SCAN": {"cell_angstrom": [10.5, 10.5, 30.0], "elements": "O Si Si O O O Si O O O O Si O Si Si O Si Si O O O Si Si O O O O O O O O O Si O O O Si Si O O O Si O O O O Si O Si O Si O O O O Si O O Si Si O O Si Si O O Si O Si O O O Hf O O Hf O O Hf O O O Hf Hf Hf O O Hf O O Hf O O Hf O O O Hf O O O O O O Hf Hf O O O O O O O O O O O Hf Hf O O O O O O Hf Hf O O Hf O O Hf Hf Hf O O O O Hf O Hf Hf Hf O Nb O Gd Nb O Gd O O O O O Nb Gd O O O O O O Gd Nb O O", "tags": "110111100111101011111011101101111001010000000011000001100111110010010000122122112221122122111222111111122111211212221221112122122211222221111221111111111111111111111111", "positions_angstrom": [[1.291, 2.35, 9.804], [1.667, 8.243, 9.723], [0.545, 3.571, 9.044], [2.264, 4.413, 14.664], [0.089, 4.616, 10.16], [8.095, 2.736, 12.063], [4.239, 2.083, 11.768], [4.433, 6.752, 5.457], [5.133, 9.379, 5.953], [8.451, 9.096, 10.631], [4.846, 5.46, 9.686], [10.128, 6.051, 10.74], [7.644, 0.153, 12.484], [8.955, 9.348, 7.093], [5.386, 8.083, 13.494], [5.259, 4.156, 5.513], [10.084, 8.938, 14.564], [8.059, 9.093, 12.233], [1.671, 8.309, 19.12], [4.494, 1.8, 10.157], [9.769, 5.812, 12.254], [8.358, 6.497, 8.347], [4.087, 9.546, 11.368], [6.92, 5.055, 12.704], [4.242, 2.771, 14.534], [4.256, 7.725, 7.894], [8.807, 6.479, 9.873], [0.597, 7.318, 10.562], [6.817, 6.023, 8.27], [5.527, 2.982, 12.19], [8.267, 2.079, 15.44], [6.929, 8.067, 12.792], [5.604, 0.695, 9.63], [9.848, 2.943, 8.069], [9.446, 10.3, 8.307], [5.06, 1.861, 18.811], [4.066, 5.213, 5.891], [2.722, 2.949, 14.089], [5.896, 3.523, 7.923], [5.955, 1.586, 5.997], [10.474, 4.151, 5.78], [6.244, 3.152, 6.377], [1.408, 8.662, 8.13], [2.59, 8.597, 5.889], [10.284, 9.016, 6.168], [8.441, 7.936, 7.667], [6.92, 3.818, 11.735], [9.521, 0.941, 10.803], [6.064, 0.06, 6.611], [7.864, 3.404, 6.19], [1.165, 8.214, 6.597], [2.559, 4.74, 5.443], [1.379, 4.453, 7.946], [7.071, 1.239, 10.072], [2.885, 2.826, 12.328], [1.242, 4.994, 6.394], [0.971, 6.608, 6.426], [2.674, 6.882, 9.575], [8.031, 1.29, 11.387], [9.574, 10.031, 9.887], [5.413, 9.84, 10.507], [7.009, 4.093, 10.167], [9.262, 3.897, 6.855], [3.867, 6.323, 8.684], [2.78, 9.339, 10.468], [5.434, 0.229, 8.111], [4.122, 8.143, 6.296], [0.577, 9.672, 10.249], [6.134, 4.733, 8.984], [9.126, 5.378, 7.497], [7.634, 10.082, 6.454], [3.843, 5.244, 7.49], [3.08, 2.514, 18.887], [5.059, 7.952, 22.456], [5.057, 10.675, 22.262], [-0.087, 2.331, 18.768], [8.558, 7.951, 22.454], [6.81, 5.465, 24.217], [4.977, 9.624, 16.312], [8.907, 3.544, 19.69], [8.561, 10.674, 22.263], [-0.192, 3.024, 24.267], [8.558, 4.172, 23.844], [8.461, 5.417, 20.14], [6.97, 2.688, 19.101], [3.307, 5.466, 24.218], [8.556, 2.7, 22.454], [1.122, 4.57, 16.352], [3.307, 8.274, 24.269], [6.808, 3.024, 24.273], [8.574, 10.381, 20.141], [-0.235, 1.212, 20.584], [8.383, 6.605, 18.489], [8.56, 9.421, 23.846], [-0.191, 8.273, 24.269], [-0.191, 10.716, 24.22], [1.341, 5.866, 17.93], [1.643, 5.42, 19.93], [1.29, 3.495, 19.726], [6.84, 6.685, 20.645], [3.634, 4.367, 19.426], [8.517, 9.369, 18.049], [-0.368, 9.173, 20.12], [-0.193, 5.466, 24.218], [1.559, 4.171, 23.844], [6.907, 8.005, 18.533], [3.252, 6.634, 20.564], [8.882, 9.865, 15.222], [6.808, 10.714, 24.22], [3.367, 1.478, 20.667], [5.122, 6.865, 18.726], [8.56, 5.425, 22.26], [6.823, 9.383, 20.112], [1.559, 10.674, 22.263], [5.059, 5.426, 22.261], [5.059, 2.7, 22.457], [6.85, 1.339, 20.676], [5.059, 4.172, 23.844], [6.808, 6.836, 22.744], [-0.155, 6.203, 20.459], [6.552, 4.249, 20.19], [9.994, 3.843, 17.413], [1.559, 2.7, 22.455], [3.25, 0.383, 16.349], [3.308, 3.024, 24.27], [3.308, 1.585, 22.746], [5.061, 5.538, 20.211], [6.809, 8.273, 24.271], [1.557, 5.425, 22.261], [1.559, 9.421, 23.845], [9.965, 4.736, 15.121], [3.424, 9.46, 20.357], [-0.193, 6.836, 22.743], [5.059, 9.422, 23.846], [-0.193, 1.585, 22.744], [1.558, 7.952, 22.453], [3.308, 10.715, 24.221], [0.865, 9.388, 16.779], [1.623, 0.962, 18.783], [1.431, 10.123, 20.244], [-0.175, 1.27, 16.89], [6.807, 1.586, 22.746], [3.308, 6.836, 22.743], [5.074, 0.239, 20.155], [8.473, 1.314, 18.588], [3.562, 8.139, 18.778], [1.588, 1.83, 14.364], [1.392, 0.976, 11.359], [1.432, 0.44, 15.951], [3.789, 0.504, 12.17], [8.699, 6.27, 13.926], [9.371, 8.62, 13.08], [5.278, 9.402, 14.395], [10.038, 7.543, 15.375], [3.506, 8.222, 16.941], [5.034, 6.724, 14.211], [8.335, 0.416, 16.652], [-0.162, 7.829, 17.927], [0.873, 9.867, 14.263], [2.072, 3.036, 17.183], [7.322, 5.039, 15.247], [7.127, 3.706, 17.46], [4.318, 8.281, 12.282], [6.494, 0.518, 16.693], [5.385, 4.654, 14.294], [8.484, 3.792, 16.099], [6.378, 8.242, 16.702], [4.965, 9.565, 18.477]]}, "run_times": ["melt and quench of 2 cells with the learned potential PET-MAD, 64 runs (168 atoms): 2,176 to 6,065 s each on 4 vCPUs (AMD EPYC, Intel Xeon).", "r²SCAN relaxation in VASP, 128 runs (168 atoms): 936 to 8,833 s each on 16 vCPUs (AMD EPYC, Intel Xeon).", "HSE06 single point in VASP, 4 runs (168 atoms): 1,689 to 2,091 s each on 16 vCPUs (AMD EPYC)."]}